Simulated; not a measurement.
{"formula": "MgCdCo2F8", "space_group": "Cmmm", "property": "orbital make-up of the electronic states", "method": {"name": "r²SCAN+U (U = 2.3 eV on Co), with Löwdin's projections of the states", "program": "our DFT code", "known_error": "In our tests on eleven compounds of Cr to Ni, VASP's U, which acts on other orbitals than our DFT code's, gave the d states 1 to 9 points more of the valence edge, in one made the lowest empty state another band's, and moved the d states' centre up by up to 0.4 eV and the anion's p down by up to 0.6 in the five where those were compared, while another choice of orbitals often changes a share by 10 to 60% of itself."}, "notes": ["Our DFT code projects the states on free atoms' orbitals, made orthogonal by Löwdin's method, and our own script averages over energy, so counts and shares are approximate.", "A shell's centre is the mean energy of the middle 80% of its filled states, over all its element's atoms, and its marks are the means around their 10% and 90% points. Its count includes its share of the bonds, so a formally empty shell has one too.", "What a shell has below the lowest energy that is counted, as in the 2s bands of N, O and F, is left out, so its count can be short.", "In our tests against measurement (in arXiv:1505.05245 and arXiv:2007.11150), r²SCAN put the d states of Zn and Cd 1.6 to 3.2 eV too high.", "Energies are from the valence-band top, and states are counted down to −12 eV, or −17 for Cd 4d. A shell may have gaps between its marks, so its centre is a mean and needn't be a level. Weight in a distant band can pull a mark far out, and the centre too.", "The U lowers the filled states of the shell that it acts on and raises the empty ones, so these figures depend on its size.", "The shares of the highest filled and the lowest empty state are means over any states that are degenerate with them. Those within 0.3 eV can differ, since a flatter band nearby can outweigh that state.", "The remaining notes are on the crystal's structure and ground state.", "In our tests on five chlorides and bromides, the gap in r²SCAN with a U was up to 1.5 eV too narrow. We have tested no fluoride, whose gap may be several eV too narrow.", "r²SCAN+U can choose the wrong magnetic order, or give one to a crystal that really has none."], "caution": "Some of these results are doubtful; see the notes after them.", "structure": {"cell": {"a": 6.711, "b": 6.788, "c": 6.491}, "sites": [["Mg", "2a", 0, 0, 0], ["Cd", "2d", 0, 0, 0.5], ["Co", "4l", 0, 0.5, 0.2405], ["F", "4i", 0, 0.2992, 0], ["F", "4j", 0, 0.3203, 0.5], ["F", "8o", 0.2002, 0, 0.2261]], "relaxed_in": "r²SCAN+U (U = 2.3 eV on Co)", "starting_structure": "a calculated one from the Alexandria database"}, "values": {"filled_shells": {"Cd 4d": {"electrons_per_atom": 9.9, "centre_eV": -6.39, "lower_mark_eV": -7.2, "upper_mark_eV": -3.6}, "Co 3d": {"electrons_per_atom": 7.1, "centre_eV": -2.1, "lower_mark_eV": -5.2, "upper_mark_eV": -0.1}, "F 2p": {"electrons_per_atom": 5.8, "centre_eV": -3.86, "lower_mark_eV": -5.7, "upper_mark_eV": -2.2}}, "shares_within_0.3_eV_of_the_valence_band_top_percent": {"Co 3d": 87, "F 2p": 12, "the rest": 1}, "shares_within_0.3_eV_of_the_conduction_band_bottom_percent": {"Co 3d": 6, "F 2p": 5, "the rest": 89}, "shares_of_the_highest_filled_state_percent": {"Co 3d": 85, "F 2p": 14, "Cd 4d": 1}, "shares_of_the_lowest_empty_state_percent": {"F 2p": 3, "the rest": 97}}, "ground_state": {"method": "r²SCAN+U", "program": "our DFT code", "energy_above_hull_meV_per_atom": 26, "magnetic_order": "antiferromagnetic"}, "notes_on_the_results": {"notes": ["The rest of the states lies in shells that aren't named, such as most elements' outer s, or in no orbital, as between the atoms. At the conduction-band bottom it is so large that the named shells are a poor description. Most metals' empty p shells aren't projected on, so their neighbours' counts and shares take in part of that weight.", "The remaining notes are on the crystal's structure and ground state.", "The electrons with a U may settle in several states, and this is the lowest that a search found in this cell."]}, "run_times": {"this_property": ["Our DFT code, r²SCAN+U single point with density of states (24 atoms, 96 k-points, 768-point k-mesh for the density of states, spin-polarised): 2.2 min on 16 vCPUs (Intel Xeon)."]}}